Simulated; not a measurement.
{"formula": "Ho2Ni2Pb", "space_group": "Cmmm", "property": "phonon-limited electrical resistivity", "method": {"name": "Harmonic phonons and their coupling to the electrons by linear response in r²SCAN, without spin–orbit coupling, and then the Boltzmann equation, whose result our own script scales to the converged plasma energy", "program": "our DFT code", "known_error": "In our tests it gave 0.35 to 1.6 times the measured resistivities of 37 compounds, and typically 0.85 times, but no crystal in those tests has 4f moments."}, "notes": ["The mesh of phonons stands for a supercell 12 Å wide. The electrons' smearing of 0.4 eV, with which the phonons were calculated, can hide a weak charge-density wave. For the sums over the Fermi surface, the phonons and their coupling were interpolated onto a much denser mesh.", "The resistivity that is given without an axis is the inverse of the conductivity's mean over directions, the mean free path is a mean too, and the plasma energy a root mean square.", "In our tests on 20 superconductors, λ in r²SCAN was typically 1.5 times the value inferred from experiment.", "The remaining notes are on the crystal's structure and ground state.", "Ho is calculated as trivalent, with its 4f electrons held in the core, so their moment and levels are left out. Its PAW file is pslibrary's, regenerated with an added f projector that was set by agreement with VASP.", "The ground state's values with spin–orbit coupling are our DFT code's without it, plus the changes that VASP finds in r²SCAN, since our DFT code can't add it with our PAW files that hold 4f electrons in the core."], "caution": "Some of these results are doubtful; see the notes after them.", "values": {"resistivity_300K_microohm_cm": 24, "resistivity_by_axis_300K_microohm_cm": {"a": 19, "b": 66, "c": 17}, "resistivity_rise_300K_percent_per_K": 0.35, "resistivity_77K_microohm_cm": 4.8, "resistivity_of_8nm_wire_along_best_of_three_axes_300K_microohm_cm": 23, "current_weighted_mean_free_path_300K_nm": 5.8, "drude_lifetime_300K_fs": 9.3, "electronic_thermal_conductivity_by_wiedemann_franz_300K_W_per_m_K": 31, "plasma_energy_eV": 4.7, "plasma_energy_by_axis_eV": {"a": 5.3, "b": 2.6, "c": 5.6}, "root_mean_square_fermi_speed_1e6_m_per_s": 0.55, "states_of_both_spins_at_fermi_level_per_eV_per_atom": 0.57, "electron_phonon_coupling_lambda": 0.4, "transport_electron_phonon_coupling": 0.46, "phonon_energy_below_which_half_of_the_transport_coupling_lies_meV": 10, "phonon_energy_below_which_half_of_the_resistivity_at_77K_lies_meV": 8.8}, "structure": {"cell": {"a": 3.942, "b": 14.102, "c": 3.645}, "sites": [["Ho", "4i", 0, 0.1405, 0], ["Ni", "4j", 0, 0.2991, 0.5], ["Pb", "2c", 0.5, 0, 0.5]], "relaxed_in": "r²SCAN", "starting_structure": "a calculated one from the Materials Project"}, "ground_state": {"method": "r²SCAN", "program": "our DFT code", "energy_above_hull_meV_per_atom": 0, "magnetic_order_without_4f_moments": "none"}, "notes_on_the_results": {"notes": ["In μΩ cm, the resistivity is 1207 times the transport coupling, λ_tr, over the square of the plasma energy in eV, times 0.98 for how fully 300 K excites the phonons, and times 0.97 for the rest: the current favours the states that scatter least, and the bands change within kT of the Fermi level. The rise with temperature and the value at 77 K are by Ziman's formula, which at 77 K lay 10 to 80% above the full Boltzmann equation in our tests.", "The wire is a square one along c, the best of three directions at right angles, whose walls scatter every electron diffusely. Wires in other directions may differ: in our two tests on cubic metals, they gave up to 7% more in NiAl, and about twice as much in ReO₃.", "The mean free path isn't scaled to the converged plasma energy, and its convergence with the mesh for the Fermi surface wasn't checked. With an eighth of the points on the mesh for the Fermi surface, the resistivity comes out 1% lower, and changes by up to 3% along single directions, and the wire's differs by 2%. The full mesh's density of states is within 3% of the converged one. The phonons' own mesh wasn't refined. At q = (0, 1, 0), q = (0, 1, 0.5), q = (0.5, 0.5, 0) and q = (0.5, 0.5, 0.5) in the reciprocal axes of the cell that is given, where a distortion would double the primitive cell, the phonons are merely interpolated, so an instability there could be missed.", "Spin fluctuations are left out, and if they are strong here they would add to the resistivity. The 4f moments of Ho, which would scatter the carriers too, are left out. Spin–orbit coupling is left out, which may matter with Pb.", "The remaining notes are on the crystal's structure and ground state.", "Learned potentials relaxed some other structures of this formula and put them higher, and DFT didn't calculate them, so one may still be lower."]}, "run_times": {"this_property": ["Our DFT code, r²SCAN single point, 2 runs (5 atoms): 9 s (100 k-points) and 21 s (880 k-points) on 4 vCPUs (Intel Xeon).", "Our DFT code, r²SCAN relaxation (5 atoms, 384 k-points, 2 steps): 16 s on 4 vCPUs (Intel Xeon).", "Our DFT code, r²SCAN DFPT electron–phonon coupling with its ground state, Boltzmann resistivity and Eliashberg equations (5 atoms, 324 k-points, 12-point q-mesh, 6,144-point fine k- and q-mesh): 22 min on 60 vCPUs (Intel Xeon).", "Together these used 22 vCPU-hours."]}}